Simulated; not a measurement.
{"formula": "Zn2Ti3O8", "space_group": "C2/m", "property": "spin–orbit splittings at the band edges", "method": {"name": "r²SCAN with spin–orbit coupling", "program": "dft", "known_error": "In our tests on 11 semiconductors with no atom heavier than tellurium, r²SCAN's split-off energies were typically 5% under the measured ones (in Carrier and Wei, arXiv:cond-mat/0403409), while its gaps are usually too narrow, and its spin splittings have had only one test against measurement (Sakano et al., arXiv:1205.3005)."}, "notes": ["The bands, and so the gap, were made self-consistent with spin–orbit coupling, with no atom moved.", "The crystal has an inversion, which with time reversal keeps every level twofold, so no band's spins are split.", "Coordinates of k are in the reciprocal axes of the conventional cell.", "The remaining notes are on the crystal's structure and ground state.", "The gap in r²SCAN is typically 20 to 30% too narrow, by our tests."], "structure": {"cell": {"a": 10.193, "b": 5.997, "c": 5.074, "beta": 111.5}, "sites": [["Zn", "4i", 0.3157, 0, 0.846], ["Ti", "2a", 0, 0, 0], ["Ti", "4h", 0, 0.2661, 0.5], ["O", "4i", 0.1112, 0, 0.7495], ["O", "4i", 0.3898, 0, 0.2744], ["O", "8j", 0.1062, 0.2319, 0.2573]], "relaxed_in": "r²SCAN", "starting_structure": "a calculated one from the Alexandria database"}, "values": {"r²SCAN_gap_without_the_coupling_eV": 2.72, "r²SCAN_gap_with_the_coupling_eV": 2.72, "valence_top_at": "near k = (0, 0.42, 0)", "conduction_bottom_at": "Γ", "valence_spin_splitting_meV": 0, "valence_spin_splitting_coefficient_α_eV_Å": 0, "conduction_spin_splitting_meV": 0, "conduction_spin_splitting_coefficient_α_eV_Å": 0}, "ground_state": {"method": "r²SCAN", "program": "dft", "energy_above_hull_meV_per_atom": 47, "magnetic_order": "none"}, "notes_on_the_results": {"notes": ["Without the coupling, neither edge is a threefold level that lies clear of the other bands, so no split-off energy is given.", "The remaining notes are on the crystal's structure and ground state.", "The crystal lies 47 meV per atom above another structure of this formula, one from the Materials Project in space group P4_332."]}, "run_times": {"this_property": ["r²SCAN+SOC single point with band energies (13 atoms, 64 k-points, with a search for the band edges over many further k-points): 9 s on 16 vCPUs (AMD EPYC)."]}}